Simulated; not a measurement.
{"formula": "Ba6ZnN2", "space_group": "C2/m", "property": "magnetic ground state among collinear orders", "method": {"name": "r²SCAN+rVV10", "program": "dft", "known_error": "On metals with no moment on V to Ni or in an f shell in our tests, it told rightly whether a magnet has a net moment or is an antiferromagnet in 4 of 7, gave moments to 7 of 18 that have no magnetic order, and made weak magnets' moments several times too large. Its competing phases and elements may have used any of our builds. Put on one zero, their energies agreed within 0.13 meV per atom in nine of ten, but about one magnetic run in fifty ended in another state."}, "notes": ["The moments are spins alone, and a site's is that within a sphere whose radius is about 0.4 of its atom's shortest bond."], "caution": "Some of these results are doubtful; see the notes after them.", "values": {"magnetic_order": "antiferromagnetic", "kind_of_order_is_decided_in_this_method": true, "net_moment_μB_per_formula_unit": 0.0, "site_moments_μB": {"Zn": [0.12, -0.12]}, "list_of_orders": [{"order": "the ground state's order (spins opposed in none of the Zn–Zn pairs at 5.38 Å, all at 7.69 Å and all at 10.13 Å)", "energy_meV_per_magnetic_atom": -63}, {"order": "spins opposed in none of the Zn–Zn pairs at 5.38 Å, none at 7.69 Å and all at 10.13 Å (0.3 μB on Zn)", "energy_meV_per_magnetic_atom": -47}, {"order": "spins opposed in all of the Zn–Zn pairs at 5.38 Å, half at 7.69 Å and none at 10.13 Å", "energy_meV_per_magnetic_atom": -47}, {"order": "spins opposed in all of the Zn–Zn pairs at 5.38 Å, half at 7.69 Å and all at 10.13 Å", "energy_meV_per_magnetic_atom": -30}, {"order": "no moments", "energy_meV_per_magnetic_atom": 0}]}, "structure": {"cell": {"a": 14.369, "b": 5.38, "c": 10.174, "beta": 107.72}, "sites": [["Ba", "4i", 0.0586, 0, 0.7017], ["Ba", "4i", 0.2951, 0, 0.4301], ["Ba", "4i", 0.3451, 0, 0.8719], ["Zn", "2a", 0, 0, 0], ["N", "4i", 0.2152, 0, 0.6416]], "relaxed_in": "r²SCAN+rVV10", "starting_structure": "a calculated one from the Alexandria database"}, "ground_state": {"method": "r²SCAN+rVV10", "program": "dft", "energy_above_hull_meV_per_atom": 97}, "notes_on_the_results": {"notes": ["By their coarse meshes of k-points, the list's energies can be several meV off.", "Spins are parallel out to 5.38 Å, and opposed in all of the Zn–Zn pairs at 7.67 Å and in all at 10.17 Å. Only some starts reach its moments, and DFT often gives such a metal moments that the real one lacks, so this one's may not be real.", "This is the lowest state found from seven collinear starts. The list's distances and energies, per Zn, are from rougher runs with fewer k-points, on the structure relaxed from parallel spins. With the two compared states relaxed and with the full k-points, this state lies 70 meV per Zn below the state without moments. The list leaves out further states, from −21 up."]}}